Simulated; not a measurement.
{"series": "Cd in place of Ga at the dislocations of GaN", "what_changes": "the dislocation", "about": "These values are gathered from the members' own records, and the series may have further members that aren't given here. A pair of members is compared in the methods that have both. The methods disagree on it if two put it in opposite orders, each by more than any stated margin, and it's otherwise too close to tell if one is within that margin. Signs are counted likewise. A percentage is null where the mean size is within the margin. Agreement between methods doesn't show that they're right.", "quantities": [{"quantity": "the binding energy at the best place found, with the Fermi level at mid-gap unless a note says otherwise, in eV (positive for attraction)", "methods_and_checks": ["Plane-wave PAW DFT, on periodic arrays of dislocations 1 to 4 nm apart. r²SCAN relaxed the structures, and the other methods are single points. This kind of calculation missed its small check against measurements. In Si, r²SCAN binds neutral O 44% and neutral B 90% more strongly than measured, and neutral Au 53% more weakly, though measurements average over sites. A weaker check of sites, mostly against images of nitride alloys, passed with 9 of 10: in eight cases in GaN, AlN and diamond (four from one experiment) r²SCAN puts the solute on the observed side of the core, as its size alone would, and in GaN it picks the dislocation that gathers more Al, but not the one that gathers more Mg. Binding energies in other hosts, and the charge levels, are unchecked."], "members": [{"member": "perfect basal screw dislocation (shuffle set)", "note": "Its charge is −1 at the core and −1 in the perfect crystal.", "r²SCAN": 1.14, "HSE06": 1.12, "dielectric-dependent r²SCAN hybrid": 1.18}, {"member": "threading edge (a-type) dislocation (5/7 ring)", "note": "Its charge is 0 at the core and −1 in the perfect crystal. Its Fermi level is 51% of the way up the gap.", "r²SCAN": 1.47, "HSE06": 1.57, "dielectric-dependent r²SCAN hybrid": 1.62}, {"member": "threading edge (a-type) dislocation (8 ring)", "note": "Its charge is −1 at the core and −1 in the perfect crystal. Its record lists doubts.", "r²SCAN": 2.0, "HSE06": 1.99, "dielectric-dependent r²SCAN hybrid": 2.08}, {"member": "threading screw (c-type) dislocation", "note": "Its charge is 0 at the core and −1 in the perfect crystal.", "r²SCAN": 1.39, "HSE06": 1.36, "dielectric-dependent r²SCAN hybrid": 1.41}, {"member": "threading mixed (a+c) dislocation", "note": "Its charge is −1 at the core and −1 in the perfect crystal. Its record lists doubts.", "r²SCAN": 1.83, "HSE06": 1.84, "dielectric-dependent r²SCAN hybrid": 1.94}], "agreement": {"margin": 0.03, "all methods": {"on_each_member's_sign": {"agree": 5, "disagree": 0}, "on_each_pair's_order": {"agree": 10, "disagree": 0}}, "HSE06 against r²SCAN": {"on_each_member's_sign": {"agree": 5, "disagree": 0}, "on_each_pair's_order": {"agree": 10, "disagree": 0}, "mean_difference": 0.01, "mean_absolute_difference_as_percent_of_the_mean_size": 2.2, "mean_absolute_difference_in_changes_between_members_as_percent_of_their_mean_size": 13.4}, "dielectric-dependent r²SCAN hybrid against r²SCAN": {"on_each_member's_sign": {"agree": 5, "disagree": 0}, "on_each_pair's_order": {"agree": 10, "disagree": 0}, "mean_difference": 0.08, "mean_absolute_difference_as_percent_of_the_mean_size": 5.1, "mean_absolute_difference_in_changes_between_members_as_percent_of_their_mean_size": 15.3}}}]}